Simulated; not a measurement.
{"formula": "Li3TeSe3Cl", "space_group": "R3m", "property": "refractive index and optical absorption", "method": {"name": "r²SCAN+rVV10 by independent particles, moved to HSE06's gap, without excitons, local fields, phonons or spin–orbit coupling", "program": "dft", "known_error": "In our tests on 54 crystals with direct gaps over 1.2 eV, it missed the refractive index measured below the gap by 3% on average, while Abbe numbers were about a quarter too high, and absorption near the edge was often only half the measured."}, "notes": ["Local fields, which are strong in a molecule or a molecular ion, would lower the index most along its bonds, and can halve the birefringence. If p, d or f levels of Te form a band edge, spin–orbit coupling mixes them, which can brighten a weak or forbidden transition, though not one that parity forbids.", "The onsets share the error of HSE06's gap. In our tests on 150 semiconductors to which it gave 1 to 4 eV, HSE06 missed the measured gap by 0.3 eV on average, and was up to about 1 eV too narrow in ionic ones.", "Coordinates of k are in the reciprocal axes of the conventional cell.", "The remaining notes are on the crystal's structure and ground state.", "The gap in r²SCAN+rVV10 is typically 20 to 30% too narrow, by our tests."], "structure": {"cell": {"a": 7.832, "c": 11.418}, "sites": [["Li", "9b", 0.1683, 0.8317, 0], ["Te", "3a", 0, 0, 0.6579], ["Se", "9b", 0.1678, 0.8322, 0.2263], ["Cl", "3a", 0, 0, 0.9906]], "relaxed_in": "r²SCAN+rVV10", "starting_structure": "a calculated one, made by putting other elements into a structure from the Materials Project or the Crystallography Open Database and relaxing it with the learned potential PET-OMat"}, "values": {"refractive_index_at_long_wavelengths": 2.19, "electronic_permittivity": 4.8, "refractive_index_at_589_nm": 2.35, "refractive_index_at_589_nm_by_polarisation": {"across c": 2.48, "along c": 2.07}, "birefringence_at_long_wavelengths": 0.302, "birefringence_at_589_nm": 0.414, "abbe_number": 8.1, "onset_of_direct_absorption_at_1_per_μm_eV": 2.96, "onset_above_band_gap_eV": 0.38, "onset_of_direct_absorption_at_10_per_μm_eV": 3.17, "direct_absorption_at_589_nm_per_μm": 0, "efficiency_of_an_ideal_solar_cell_0.5_μm_thick_by_direct_absorption_percent": 4.5}, "ground_state": {"method": "r²SCAN+rVV10", "program": "dft", "energy_above_hull_meV_per_atom": 47, "magnetic_order": "none"}, "notes_on_the_results": {"notes": ["Every transition is moved up by 0.63 eV, which makes the least direct gap 2.75 eV, as in HSE06. The band gap in HSE06 is 2.57 eV, and without phonons nothing is absorbed between the two.", "The transition across r²SCAN+rVV10's least direct gap, at a point near k = (0, 0, 1), is forbidden or nearly so: its Kane energy 2|p|²/m is under 0.01 eV. The first transition at that point whose mean Kane energy is 1 eV or more lies 0.29 eV higher.", "Up to 10 eV, the mean ε₂, smoothed by 0.1 eV, has peaks of 5.6 at 3.7 eV, 4.1 at 5.1 eV, 6.0 at 7.3 eV and 7.8 at 7.9 eV.", "Sunlight (AM1.5G) offers 5.3 mA/cm² above the band gap of 2.57 eV, of which a film 500 nm thick on a mirror, with no reflection at its front, absorbs 2.2 by direct transitions. With only the radiative loss of a perfect absorber with that gap, a film's efficiency would be 4.5%."]}, "run_times": {"this_property": ["HSE06 single point with band energies (8 atoms, 50 k-points, bands at 5 k-points): 21 s on 16 vCPUs (AMD EPYC).", "r²SCAN+rVV10 single point with independent-particle optics (8 atoms, 108 k-points, 78 bands, k·p interpolation between the k-points): 53 s on 4 vCPUs (Intel Xeon).", "r²SCAN+rVV10 single point with independent-particle optics (8 atoms, 108 k-points, 1 k-point for the optics, 15 empty bands): 30 s on 4 vCPUs (Intel Xeon).", "Together these used 11 vCPU-minutes."]}}